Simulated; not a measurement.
{"formula": "Ag4SiSe4", "space_group": "Cm", "property": "spin–orbit splittings at the band edges", "method": {"name": "r²SCAN with spin–orbit coupling", "program": "dft", "known_error": "In our tests on 11 semiconductors with no atom heavier than tellurium, r²SCAN's split-off energies were typically 5% under the measured ones (in Carrier and Wei, arXiv:cond-mat/0403409), while its gaps are usually too narrow, and its spin splittings have had only one test against measurement (Sakano et al., arXiv:1205.3005)."}, "notes": ["The bands, and so the gap, were made self-consistent with spin–orbit coupling, with no atom moved.", "Coordinates of k are in the reciprocal axes of the conventional cell.", "The remaining notes are on the crystal's structure and ground state.", "r²SCAN puts Cu's and Ag's filled d levels too high, so such a compound's gap is typically 0.6 to 1.1 eV too narrow, and can close."], "caution": "Some of these results are doubtful; see the notes after them.", "values": {"r²SCAN_gap_without_the_coupling_eV": 0.51, "r²SCAN_gap_with_the_coupling_eV": 0.5, "valence_top_at": "near k = (0.78, 0.01, −0.62)", "conduction_bottom_at": "Γ", "valence_spin_splitting_meV": 31, "conduction_spin_splitting_meV": 0, "conduction_spin_splitting_coefficient_α_eV_Å": 0.22}, "structure": {"cell": {"a": 9.113, "b": 9.029, "c": 6.656, "beta": 131.39}, "sites": [["Ag", "2a", 0, 0, 0], ["Ag", "2a", 0.2468, 0, 0.5721], ["Ag", "4b", 0.3015, 0.2133, 0.3019], ["Si", "2a", 0.5915, 0, 0.2852], ["Se", "2a", 0.5701, 0, 0.6115], ["Se", "2a", 0.9228, 0, 0.5276], ["Se", "4b", 0.4251, 0.2002, 0.0069]], "relaxed_in": "r²SCAN", "starting_structure": "a calculated one from the Alexandria database"}, "ground_state": {"method": "r²SCAN", "program": "dft", "energy_above_hull_meV_per_atom": 76, "magnetic_order": "none"}, "notes_on_the_results": {"notes": ["r²SCAN's gap with the coupling, 0.50 eV, is well under HSE06's with spin–orbit coupling, 0.95, which can make the spin splittings many times too large.", "Without the coupling, neither edge is a threefold level that lies clear of the other bands, so no split-off energy is given.", "Spins at the valence edge: the band's two branches lie 31 meV apart, with their spins along [0 1 0]. The edge is a valley away from the k-points at which time reversal makes them meet, so it has no linear coefficient. Of such points the band comes nearest to the edge at the zone-boundary point k = (1, 0, −0.5), 61 meV lower, near which its branches part by 2αk, with α of 0.16 eV Å roughly along [1 0 1], 0.06 along [0 1 0], and next to nothing at right angles to both.", "Spins at the conduction edge: the band's two branches lie within 1 meV of each other. Near Γ they part by 2αk, with a linear coefficient α of 0.22 eV Å along [0 1 0], 0.11 roughly along [1 0 1], and next to nothing at right angles to both. The spins mix Rashba's pattern with Dresselhaus's. Their component along any one axis makes up at most 80% of their squared length, with each direction of k weighted by its splitting squared. Rashba's pattern makes up 72% of the spins' squared length, with the same weights."]}, "run_times": {"this_property": ["r²SCAN+SOC single point with band energies (9 atoms, 75 k-points, with a search for the band edges over many further k-points): 40 s on 16 vCPUs (AMD EPYC)."]}}